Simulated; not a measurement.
{"formula": "BaZn2Hf2O7", "space_group": "I4/mmm", "property": "orbital make-up of the electronic states", "method": {"name": "r²SCAN, with Löwdin's projections of the states", "program": "our DFT code", "known_error": "In our tests on 61 crystals, our DFT code and VASP agreed within 0.05 eV on a centre and 1 point on a share nine times in ten, but another choice of orbitals often changes a share by 10 to 60% of itself, and typically moves a centre by 0.1 eV, or by 0.3 for an early metal's d and 0.7 for a metal's p."}, "notes": ["Our DFT code projects the states on free atoms' orbitals, made orthogonal by Löwdin's method, and our own script averages over energy, so counts and shares are approximate.", "A shell's centre is the mean energy of the middle 80% of its filled states, over all its element's atoms, and its marks are the means around their 10% and 90% points. Its count includes its share of the bonds, so a formally empty shell has one too.", "What a shell has below the lowest energy that is counted, as in the 2s bands of N, O and F, is left out, so its count can be short.", "In our tests against measurement (in arXiv:1505.05245 and arXiv:2007.11150), r²SCAN put the d states of Zn and Cd 1.6 to 3.2 eV too high.", "Energies are from the valence-band top, and states are counted down to −12 eV, or −17 for Ba 5p and Zn 3d. A shell may have gaps between its marks, so its centre is a mean and needn't be a level. Weight in a distant band can pull a mark far out, and the centre too.", "The shares of the highest filled and the lowest empty state are means over any states that are degenerate with them. Those within 0.3 eV can differ, since a flatter band nearby can outweigh that state.", "The empty d shell of Ba is projected on for the shares, and not for the counts.", "The d shell of Ba is wide enough to take in part of the neighbours' states, so its weight in the filled states can be too high.", "These states are calculated without spin–orbit coupling, which would split Ba 5p and Hf 5d.", "The remaining notes are on the crystal's structure and ground state.", "The gap in r²SCAN is typically 20 to 30% too narrow, by our tests."], "caution": "Some of these results are doubtful; see the notes after them.", "structure": {"cell": {"a": 4.169, "c": 17.58}, "sites": [["Ba", "2a", 0, 0, 0], ["Zn", "4d", 0, 0.5, 0.25], ["Hf", "4e", 0, 0, 0.3831], ["O", "2b", 0, 0, 0.5], ["O", "4e", 0, 0, 0.2627], ["O", "8g", 0, 0.5, 0.1194]], "relaxed_in": "r²SCAN", "starting_structure": "a calculated one from the Alexandria database"}, "values": {"filled_shells": {"Ba 5p": {"electrons_per_atom": 5.9, "centre_eV": -10.97, "lower_mark_eV": -11.2, "upper_mark_eV": -9.9}, "Zn 3d": {"electrons_per_atom": 9.9, "centre_eV": -4.85, "lower_mark_eV": -5.8, "upper_mark_eV": -2.9}, "Hf 5d": {"electrons_per_atom": 1.8, "centre_eV": -3.36, "lower_mark_eV": -5.5, "upper_mark_eV": -1.8}, "O 2p": {"electrons_per_atom": 5.1, "centre_eV": -2.33, "lower_mark_eV": -5.0, "upper_mark_eV": -0.7}}, "shares_within_0.3_eV_of_the_valence_band_top_percent": {"O 2p": 90, "Zn 3d": 8, "Ba 5d": 1, "the rest": 1}, "shares_within_0.3_eV_of_the_conduction_band_bottom_percent": {"O 2p": 13, "Hf 5d": 3, "the rest": 85}, "shares_of_the_highest_filled_state_percent": {"O 2p": 78, "Zn 3d": 20, "the rest": 1}, "shares_of_the_lowest_empty_state_percent": {"O 2p": 10, "Hf 5d": 1, "the rest": 89}}, "ground_state": {"method": "r²SCAN", "program": "our DFT code", "energy_above_hull_meV_per_atom": 95, "magnetic_order": "none"}, "notes_on_the_results": {"notes": ["The highest energy at which Ba 5p holds most of the states is −10.75 eV, and the next band begins 0.50 eV above that.", "The rest of the states lies in shells that aren't named, such as most elements' outer s, or in no orbital, as between the atoms. At the conduction-band bottom it is so large that the named shells are a poor description. Most metals' empty p shells aren't projected on, so their neighbours' counts and shares take in part of that weight.", "The remaining notes are on the crystal's structure and ground state.", "The crystal's relaxation began in space group Immm with 12 atoms in the primitive cell, and ended within 0.03 Å of the higher symmetry of space group I4/mmm."]}, "run_times": {"this_property": ["Our DFT code, r²SCAN single point with density of states, 2 runs (12 atoms, 6×6×6 k-mesh, 14×14×14 k-mesh for the density of states): 27 s each on 16 vCPUs (AMD EPYC).", "Of these, the runs added for the analysis of the shells (methods run: r²SCAN) used 7.2 vCPU-minutes.", "Of these, the runs added for the analysis of the band edges (methods run: r²SCAN) used 7.2 vCPU-minutes.", "A calculation may also rest on runs that weren't added for it."]}}